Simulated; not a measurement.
{"formula": "Fe6CoPd", "space_group": "R-3m", "property": "magnetic ground state among collinear orders", "method": {"name": "r²SCAN", "program": "dft", "known_error": "On metals of V to Ni other than oxides and halides in our tests, it told rightly whether a magnet has a net moment or is an antiferromagnet in 82 of 96, made strong magnets' net moments 14% too large on average, and gave moments to 13 of 22 that have no magnetic order. Its competing phases and elements may have used any of our builds. Put on one zero, their energies agreed within 0.13 meV per atom in nine of ten, but about one magnetic run in fifty ended in another state."}, "notes": ["The moments are spins alone, and a site's is that within a sphere whose radius is about 0.4 of its atom's shortest bond.", "A label such as Fe1 counts that element's sites, in the structure's order.", "Moments that are too large can reverse the polarisation's sign, as they do in iron.", "r²SCAN puts the magnetic metals Cr, Fe and Co too low in energy beside many of their compounds, so one that has been made can seem unstable, most of all where that element is among its competing phases.", "In our tests r²SCAN made most magnetic metals' net moments too large, a few by over half. A weak moment can be several times too large, and even a large one may not be real."], "caution": "Some of these results are doubtful; see the notes after them.", "structure": {"cell": {"a": 4.096, "c": 20.116}, "sites": [["Fe", "6c", 0, 0, 0.1206], ["Fe", "6c", 0, 0, 0.2503], ["Fe", "6c", 0, 0, 0.3713], ["Co", "3a", 0, 0, 0], ["Pd", "3b", 0, 0, 0.5]], "relaxed_in": "r²SCAN", "starting_structure": "a calculated one from the Alexandria database"}, "values": {"magnetic_order": "ferromagnetic", "kind_of_order_is_decided_in_this_method": true, "net_moment_μB_per_formula_unit": 19.08, "magnetisation_T": 2.28, "site_moments_μB": {"Fe1": 3.07, "Fe2": 2.65, "Fe3": 3.02, "Co": 1.96, "Pd": 0.55}, "spin_polarisation_at_fermi_level_percent": -18, "list_of_orders": [{"order": "parallel spins", "energy_meV_per_magnetic_atom": 0}, {"order": "spins opposed in none of the Co–Fe1 pairs at 2.43 Å, none of the Fe2–Fe3 pairs at 2.43 Å, none of the Fe1–Fe2 pairs at 2.48 Å, none of the Fe2–Fe3 pairs at 2.53 Å and all of the Fe1–Fe2 pairs at 2.61 Å", "energy_meV_per_magnetic_atom": 97}, {"order": "spins opposed in none of the Co–Fe1 pairs at 2.43 Å, none of the Fe2–Fe3 pairs at 2.43 Å, 1/3 of the Fe1–Fe2 pairs at 2.48 Å, 1/3 of the Fe2–Fe3 pairs at 2.53 Å and none of the Fe1–Fe2 pairs at 2.61 Å", "energy_meV_per_magnetic_atom": 204}, {"order": "Co opposed to Fe (spins opposed in all of the Co–Fe1 pairs at 2.43 Å, none of the Fe2–Fe3 pairs at 2.43 Å, none of the Fe1–Fe2 pairs at 2.48 Å, none of the Fe2–Fe3 pairs at 2.53 Å and none of the Fe1–Fe2 pairs at 2.61 Å)", "energy_meV_per_magnetic_atom": 236}]}, "ground_state": {"method": "r²SCAN", "program": "dft", "energy_above_hull_meV_per_atom": 46}, "notes_on_the_results": {"notes": ["By their coarse meshes of k-points, the list's energies can be several meV off.", "The polarisation is averaged over about 0.1 eV, and is negative since it favours the minority spin.", "This is the lowest state found from 39 collinear starts. The list's distances and energies, per Fe or Co atom, are from rougher runs with fewer k-points, on the structure relaxed from parallel spins. With the two compared states relaxed and with the full k-points, the best other state lies 94 meV per Fe or Co atom higher. The list leaves out further states, from +223 up."]}}